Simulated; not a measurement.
{"subject": "AlP with O on 6.25% of the P sites (1.5×10²¹ cm⁻³)", "series": ["Dopants on 6.25% of the P sites of AlP (1.5×10²¹ cm⁻³)", "O on P in AlP"], "host": {"name": "AlP", "space_group": "F-43m", "conventional_vectors_ang": {"a": [5.478, 0.0, 0.0], "b": [0.0, 5.478, 0.0], "c": [0.0, 0.0, 5.478]}, "about": "Its lattice was relaxed beforehand in our DFT code, with r²SCAN.", "conduction_edge_at": "X", "valence_edge_at": "Γ"}, "cell": {"about": "One neutral dopant in a periodic cell with the undoped lattice, so the dopants form an ordered array, all of them substitutional, with no pairs, clusters or compensating defects. It doesn't show whether so much can be dissolved, or how much of it would be active in a real sample. In particular, one neutral dopant can't form a negative DX centre by taking another's electron.", "formula": "Al16P15O", "nearest_dopants_apart_ang": 9.5, "vectors_ang": [[-5.478, 5.478, 5.478], [5.478, -5.478, 5.478], [5.478, 5.478, -5.478]]}, "structure": {"method": "r²SCAN in VASP 6.6.1 (our patched build), on a k-mesh of 3×3×3, through Γ, with our own optimiser. PBEsol first relaxed 6 starts with no symmetry in a cell of 64 atoms: the dopant on its site, with its neighbours moved out or in, with a bond broken in either of two ways, and shaken. r²SCAN then relaxed the lowest few there, each with the symmetry that it nearly had, and the best once more with no symmetry and a bond stretched. The lowest, and up to three others that might be lower at this concentration, were then relaxed in this cell. A form with less symmetry is taken only if it's lower by about 0.03 eV. In r²SCAN, a dopant whose valence differs from the replaced atom's began with a moment, and unless one is given lost it, or was lower without it. A hybrid's own relaxation, which wasn't run, might trap a carrier that this leaves free.", "site": "P site, beside 4 Al", "point_group": "3m", "keeps_the_site's_symmetry": false, "dopant's_move_ang": 0.64, "bonds_ang": ["Al 1.915", "Al 1.915", "Al 1.915", "Al 3.136"], "moment_bohr_magnetons": 0.98, "the_replaced_atom's_bonds_ang": ["Al 2.372", "Al 2.372", "Al 2.372", "Al 2.372"], "atoms_near_the_dopant_ang": ["O 0.000 0.000 0.000", "Al -1.467 0.871 0.871", "Al 0.871 -1.467 0.871", "Al 0.871 0.871 -1.466", "Al -1.811 -1.811 -1.811", "P 2.355 2.355 -0.360", "P 2.355 -0.360 2.355", "P -0.360 2.355 2.355", "P -0.353 -3.018 2.299", "P -0.353 2.299 -3.018", "P -3.018 -0.353 2.299", "P -3.018 2.299 -0.353", "P 2.299 -0.353 -3.018", "P 2.299 -3.018 -0.353", "Al 3.748 0.990 0.990", "Al 0.990 3.748 0.990", "Al 0.990 0.990 3.748"], "other_forms": [{"energy_over_it_eV": 0.37, "site": "P site, beside 4 Al", "point_group": "-43m", "keeps_the_site's_symmetry": true, "dopant's_move_ang": 0.0, "bonds_ang": ["Al 2.110", "Al 2.110", "Al 2.110", "Al 2.110"], "moment_bohr_magnetons": 0.87}]}, "lattice_strain": {"method": "r²SCAN in VASP 6.6.1 (our patched build): the doped cell's stress, less the undoped cell's and corrected for the plane waves' cutoff and the forces left on its atoms, over the host's stiffness. This is the strain that would free the cell, to first order, averaged over the dopant's orientations. It includes the free carriers' own effect. The bands below are at the undoped lattice, and the gap's further change is the undoped host's under this strain, in r²SCAN.", "known_error": "Against measured lattices, for 17 dopants in Si, Ge, diamond, GaAs, GaSb and two oxides, the median error in the strain over the dopants' density was 0.25 Å³, or 9%, with every sign right, which passed our check. In those oxides, Nb's in SrTiO₃ was 1% too large, and Sn's in In₂O₃ 37% too small. It has no layered host.", "mean_linear_strain_percent": -0.832, "linear_strain_over_the_dopants'_density_ang3": -5.47, "gap's_further_change_eV": -0.045}, "bands": {"method": "Each method is a self-consistent run in VASP 6.6.1 (our patched build) on the structure above, with a Gaussian smearing of 0.08 eV and no spin–orbit coupling. Our own script unfolds its orbitals by projecting them on the host's Bloch states. A doped cell's band edge is where most of the weight of the host's edge state has gone, so the dopant's own states may lie in the gap beyond it. Where the dopant splits degenerate states, an edge or valley is the mean of those that fold onto one k-point of the cell. Changes are from the same cell with no dopant, and an edge's own shift is against the mean potential at the cores of the host's atoms beyond the dopant's neighbours. A share on an atom is that of the weight within all the atoms' spheres. Carriers count as free where over half of their orbital (or 35%, if that gives a whole number of them) lies on the host's few states nearest the edge, or nearly all on its nearest dozen, and the edge itself holds some. Two filled orbitals that share one such state evenly count as one. The plane waves reach 430 eV, with the PAW files Al_GW, O_GW and P_GW. Levels are from the doped cell's valence edge, and their ranges are over the k-points that were run. The dopant's own are the states with over a quarter of their weight on it, within the energies that were looked at.", "known_error": "Which of a dopant's carriers are bound, and its own levels, weren't checked against measurements, and one dopant in a cell can't be a mixture of charge states. Mo on 6.25% of In₂O₃'s In sites has no free electrons here in HSE06, though measured Mo-doped films have 2 to 5×10²⁰ cm⁻³. In our tests on F in ZnO and Al in Si, a cutoff of 620 eV with finer grids moved the meta-GGAs' change of gap, Fermi level and mass by at most 1%. For Al in 54 atoms of Si, a finer k-mesh moved HSE06's by 3%, 1% and under 1%. The array's shape matters. For 147 dopants in two shapes of cell, scaled to one concentration, r²SCAN's change of gap differed by a median of 0.012 eV (28% of it), and for one in ten by over 0.04 eV, or more than its own size.", "HSE06, a screened hybrid": {"k_mesh": "2×2×2, shifted off Γ", "spin": "It was started with a moment, and the array's moments are all parallel. An edge's level is the two spins' mean.", "outcome": "It gives no free carriers.", "moment_bohr_magnetons": {"cell": 1.0, "in_the_dopant's_sphere": 0.05, "in_its_neighbours'": 0.16}, "undoped_gap_eV": 2.284, "gap_change_eV": 0.106, "conduction_edge": {"shift_eV": 0.056, "weight_kept_percent": 84, "on_the_dopant_percent": 1.8, "split_in_the_majority_spin_between": [{"shift_eV": -1.192, "weight_percent": 10}, {"shift_eV": 0.023, "weight_percent": 65}, {"shift_eV": 0.493, "weight_percent": 19}], "minority_spin_over_majority_eV": -0.151}, "valence_edge": {"shift_eV": -0.05, "weight_kept_percent": 83, "on_the_dopant_percent": 0.9, "minority_spin_over_majority_eV": 0.021}, "gap_between_the_cell's_filled_and_empty_bands_at_the_k_points_run_eV": 0.358, "impurity_bands_in_the_gap": [{"spin": "majority", "range_at_its_few_k_points_eV": [1.14, 1.61], "on_the_dopant_percent": 13, "on_its_neighbours_percent": 36, "can_hold_electrons": 1}], "energies_looked_at_eV": [-0.8, 4.9], "notes": ["The cell's own gap is narrower than that between these edges, since other states lie between them.", "Its k-mesh is too coarse to give a wide band's mean level or filling, and may part one such band into several entries."]}, "r²SCAN, a meta-GGA": {"k_mesh": "6×6×6, shifted off Γ", "spin": "It was started with a moment, and the array's moments are all parallel. An edge's level is the two spins' mean.", "outcome": "It gives no free carriers.", "moment_bohr_magnetons": {"cell": 1.0, "in_the_dopant's_sphere": 0.06, "in_its_neighbours'": 0.17}, "undoped_gap_eV": 1.933, "gap_change_eV": 0.094, "conduction_edge": {"shift_eV": 0.05, "weight_kept_percent": 82, "on_the_dopant_percent": 1.9, "split_in_the_majority_spin_between": [{"shift_eV": -0.959, "weight_percent": 11}, {"shift_eV": 0.032, "weight_percent": 65}, {"shift_eV": 0.479, "weight_percent": 17}], "minority_spin_over_majority_eV": -0.154}, "valence_edge": {"shift_eV": -0.044, "weight_kept_percent": 83, "on_the_dopant_percent": 1.0, "minority_spin_over_majority_eV": 0.02}, "gap_between_the_cell's_filled_and_empty_bands_at_the_k_points_run_eV": 0.14, "impurity_bands_in_the_gap": [{"spin": "majority", "mean_eV": 1.38, "range_eV": [1.02, 1.47], "filled_percent": 100, "on_the_dopant_percent": 14, "on_its_neighbours_percent": 35, "can_hold_electrons": 1}], "energies_looked_at_eV": [-1.2, 4.4], "notes": ["The cell's own gap is narrower than that between these edges, since other states lie between them."]}, "TASK, a meta-GGA made for band gaps": {"k_mesh": "6×6×6, shifted off Γ", "spin": "It was started with a moment, and the array's moments are all parallel. An edge's level is the two spins' mean.", "outcome": "It gives no free carriers.", "moment_bohr_magnetons": {"cell": 1.0, "in_the_dopant's_sphere": 0.05, "in_its_neighbours'": 0.22}, "undoped_gap_eV": 2.492, "gap_change_eV": 0.103, "conduction_edge": {"shift_eV": 0.06, "weight_kept_percent": 84, "on_the_dopant_percent": 1.7, "split_in_the_majority_spin_between": [{"shift_eV": -1.22, "weight_percent": 10}, {"shift_eV": 0.0, "weight_percent": 65}, {"shift_eV": 0.447, "weight_percent": 19}], "minority_spin_over_majority_eV": -0.083}, "valence_edge": {"shift_eV": -0.042, "weight_kept_percent": 83, "on_the_dopant_percent": 0.9, "minority_spin_over_majority_eV": 0.022}, "gap_between_the_cell's_filled_and_empty_bands_at_the_k_points_run_eV": 0.61, "impurity_bands_in_the_gap": [{"spin": "majority", "mean_eV": 1.61, "range_eV": [1.31, 1.69], "filled_percent": 100, "on_the_dopant_percent": 14, "on_its_neighbours_percent": 36, "can_hold_electrons": 1}], "energies_looked_at_eV": [-0.8, 5.1], "notes": ["The cell's own gap is narrower than that between these edges, since other states lie between them."]}, "LAK, a meta-GGA made for gaps and bonding": {"k_mesh": "6×6×6, shifted off Γ", "spin": "It was started with a moment, and the array's moments are all parallel. An edge's level is the two spins' mean.", "outcome": "It gives no free carriers.", "moment_bohr_magnetons": {"cell": 1.0, "in_the_dopant's_sphere": 0.07, "in_its_neighbours'": 0.19}, "undoped_gap_eV": 2.399, "gap_change_eV": 0.073, "conduction_edge": {"shift_eV": 0.033, "weight_kept_percent": 81, "on_the_dopant_percent": 1.7, "split_in_the_majority_spin_between": [{"shift_eV": -1.199, "weight_percent": 9}, {"shift_eV": 0.02, "weight_percent": 64}, {"shift_eV": 0.364, "weight_percent": 17}], "minority_spin_over_majority_eV": -0.117}, "valence_edge": {"shift_eV": -0.04, "weight_kept_percent": 83, "on_the_dopant_percent": 1.0, "minority_spin_over_majority_eV": 0.02}, "gap_between_the_cell's_filled_and_empty_bands_at_the_k_points_run_eV": 0.476, "impurity_bands_in_the_gap": [{"spin": "majority", "mean_eV": 1.53, "range_eV": [1.24, 1.59], "filled_percent": 100, "on_the_dopant_percent": 14, "on_its_neighbours_percent": 37, "can_hold_electrons": 1}], "energies_looked_at_eV": [-1.1, 4.7], "notes": ["The cell's own gap is narrower than that between these edges, since other states lie between them."]}, "agreement": "The methods agree on the number of free carriers. At the undoped lattice the gap widens in HSE06, r²SCAN, TASK and LAK."}, "run_times": ["PBEsol relaxation of a doped cell in VASP, 6 runs (64 atoms): 215 to 361 s each on 8 vCPUs (AMD EPYC, Intel Xeon).", "r²SCAN relaxation of a doped cell in VASP, 2 runs (64 atoms): 1,361 to 2,548 s each on 32 vCPUs (AMD EPYC, Intel Xeon).", "r²SCAN relaxation of a doped cell in VASP, 2 runs (32 to 64 atoms): 284 to 573 s each on 16 vCPUs (AMD EPYC).", "r²SCAN relaxation of a doped cell in VASP (32 atoms): 752 s on 8 vCPUs (AMD EPYC).", "r²SCAN stress of the doped cell in VASP (32 atoms): 1,455 s on 16 vCPUs (AMD EPYC).", "r²SCAN stress of the undoped cell in VASP (32 atoms): 374 s on 16 vCPUs (Intel Xeon).", "r²SCAN bands of the doped cell in VASP (32 atoms): 518 s on 32 vCPUs (AMD EPYC).", "r²SCAN bands of the undoped cell in VASP (32 atoms): 309 s on 16 vCPUs (Intel Xeon).", "TASK bands of the doped cell in VASP (32 atoms): 398 s on 32 vCPUs (AMD EPYC).", "TASK bands of the undoped cell in VASP (32 atoms): 835 s on 16 vCPUs (AMD EPYC).", "LAK bands of the doped cell in VASP (32 atoms): 3,161 s on 32 vCPUs (AMD EPYC).", "LAK bands of the undoped cell in VASP (32 atoms): 240 s on 16 vCPUs (AMD EPYC).", "HSE06 bands of the doped cell in VASP (32 atoms): 556 s on 32 vCPUs (AMD EPYC).", "HSE06 bands of the undoped cell in VASP (32 atoms): 280 s on 32 vCPUs (AMD EPYC)."]}